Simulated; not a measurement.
{"series": "dissociative adsorption, as the face changes (reaction: AlCl₃(g) → AlCl₂* + Cl*; crystal: InN; cover of the other sites: none)", "what_changes": "the face", "about": "These values are gathered from the members' own records, and the series may have further members that aren't given here. A pair of members is compared in the methods that have both. The methods disagree on it if two put it in opposite orders, each by more than any stated margin, and it's otherwise too close to tell if one is within that margin. Signs are counted likewise. A percentage is null where the mean size is within the margin. Agreement between methods doesn't show that they're right.", "quantities": [{"quantity": "the barrier from the lowest earlier minimum on the surface to the saddle, in eV", "methods_and_checks": ["Plane-wave PAW DFT on slabs in the DFT code, with no zero-point terms. A learned potential proposed the structures, r²SCAN+rVV10 converged them, and any other method is a single point on those. This sort of step missed our check against measurements. Against 3 measured activation energies of hydrides' and HCl's sticking on Si(001) and Ge(001), with zero-point terms added and the lowest of our mechanisms for each, r²SCAN+rVV10 was off by 0.33 eV on average (98% of their mean size), and too low in each. On the same structures the error was 0.26 eV (77%) in HSE06-D3(BJ), 0.21 eV (62%) in rev-vdW-DF2, 0.19 eV (57%) in RPBE. An apparent activation energy of sticking is only a rough measure of the saddle's energy from the gas. RPBE has no dispersion term, so can put a state that dispersion binds, as it does a large adsorbed molecule, far too high. The methods' agreement is therefore also counted without it."], "members": [{"member": "(000-1)-2×2 with metal adatoms, at an adatom and the nearest rest atom (bare In and bare N)", "note": "Its own record lists a doubt. Its saddle is very loose, or another motion's.", "r²SCAN+rVV10": 0.74, "HSE06-D3(BJ)": 0.66, "rev-vdW-DF2": 0.7, "RPBE": 0.43}, {"member": "(0001)-2×2 with metal adatoms, at an adatom and the nearest rest atom (bare In and bare In)", "note": "Its own record lists a doubt. One of its states has partly filled levels, and so no true spin state.", "r²SCAN+rVV10": 0.6, "HSE06-D3(BJ)": 0.56, "rev-vdW-DF2": 0.55, "RPBE": 0.51}, {"member": "(10-10), at two bonded surface atoms (bare In and bare N)", "note": "Its own record lists a doubt. Its saddle is very loose, or another motion's.", "r²SCAN+rVV10": 0.53, "HSE06-D3(BJ)": 0.61, "rev-vdW-DF2": 0.49, "RPBE": 0.46}, {"member": "(11-20), at two bonded surface atoms (bare In and bare N)", "note": "Its own record says why its value may be off, so it's left out here."}], "agreement": {"margin": 0.03, "all methods but RPBE": {"on_each_member's_sign": {"agree": 3, "disagree": 0}, "on_each_pair's_order": {"agree": 2, "disagree": 1}}, "all methods": {"on_each_member's_sign": {"agree": 3, "disagree": 0}, "on_each_pair's_order": {"agree": 0, "disagree": 2, "too_close_to_tell": 1}}, "HSE06-D3(BJ) against r²SCAN+rVV10": {"on_each_member's_sign": {"agree": 3, "disagree": 0}, "on_each_pair's_order": {"agree": 2, "disagree": 1}, "mean_difference": -0.0133, "mean_absolute_difference_as_percent_of_the_mean_size": 10.7, "mean_absolute_difference_in_changes_between_members_as_percent_of_their_mean_size": 76.2}, "rev-vdW-DF2 against r²SCAN+rVV10": {"on_each_member's_sign": {"agree": 3, "disagree": 0}, "on_each_pair's_order": {"agree": 3, "disagree": 0}, "mean_difference": -0.0433, "mean_absolute_difference_as_percent_of_the_mean_size": 7.0, "mean_absolute_difference_in_changes_between_members_as_percent_of_their_mean_size": 4.8}, "RPBE against r²SCAN+rVV10": {"on_each_member's_sign": {"agree": 3, "disagree": 0}, "on_each_pair's_order": {"agree": 1, "disagree": 1, "too_close_to_tell": 1}, "mean_difference": -0.157, "mean_absolute_difference_as_percent_of_the_mean_size": 25.1, "mean_absolute_difference_in_changes_between_members_as_percent_of_their_mean_size": 114.3}}}, {"quantity": "the largest rise on the whole way from the reactants to the products, any desorption included, in eV", "methods_and_checks": ["Plane-wave PAW DFT on slabs in the DFT code, with no zero-point terms. A learned potential proposed the structures, r²SCAN+rVV10 converged them, and any other method is a single point on those. This sort of step missed our check against measurements. Against 3 measured activation energies of hydrides' and HCl's sticking on Si(001) and Ge(001), with zero-point terms added and the lowest of our mechanisms for each, r²SCAN+rVV10 was off by 0.33 eV on average (98% of their mean size), and too low in each. On the same structures the error was 0.26 eV (77%) in HSE06-D3(BJ), 0.21 eV (62%) in rev-vdW-DF2, 0.19 eV (57%) in RPBE. An apparent activation energy of sticking is only a rough measure of the saddle's energy from the gas. RPBE has no dispersion term, so can put a state that dispersion binds, as it does a large adsorbed molecule, far too high. The methods' agreement is therefore also counted without it."], "members": [{"member": "(000-1)-2×2 with metal adatoms, at an adatom and the nearest rest atom (bare In and bare N)", "note": "Its own record lists a doubt. Its saddle is very loose, or another motion's.", "r²SCAN+rVV10": 0.74, "HSE06-D3(BJ)": 0.66, "rev-vdW-DF2": 0.7, "RPBE": 0.43}, {"member": "(0001)-2×2 with metal adatoms, at an adatom and the nearest rest atom (bare In and bare In)", "note": "Its own record lists a doubt. One of its states has partly filled levels, and so no true spin state.", "r²SCAN+rVV10": 0.6, "HSE06-D3(BJ)": 0.56, "rev-vdW-DF2": 0.55, "RPBE": 0.51}, {"member": "(10-10), at two bonded surface atoms (bare In and bare N)", "note": "Its own record lists a doubt. Its saddle is very loose, or another motion's.", "r²SCAN+rVV10": 0.53, "HSE06-D3(BJ)": 0.61, "rev-vdW-DF2": 0.49, "RPBE": 0.46}, {"member": "(11-20), at two bonded surface atoms (bare In and bare N)", "note": "Its own record says why its value may be off, so it's left out here."}], "agreement": {"margin": 0.03, "all methods but RPBE": {"on_each_member's_sign": {"agree": 3, "disagree": 0}, "on_each_pair's_order": {"agree": 2, "disagree": 1}}, "all methods": {"on_each_member's_sign": {"agree": 3, "disagree": 0}, "on_each_pair's_order": {"agree": 0, "disagree": 2, "too_close_to_tell": 1}}, "HSE06-D3(BJ) against r²SCAN+rVV10": {"on_each_member's_sign": {"agree": 3, "disagree": 0}, "on_each_pair's_order": {"agree": 2, "disagree": 1}, "mean_difference": -0.0133, "mean_absolute_difference_as_percent_of_the_mean_size": 10.7, "mean_absolute_difference_in_changes_between_members_as_percent_of_their_mean_size": 76.2}, "rev-vdW-DF2 against r²SCAN+rVV10": {"on_each_member's_sign": {"agree": 3, "disagree": 0}, "on_each_pair's_order": {"agree": 3, "disagree": 0}, "mean_difference": -0.0433, "mean_absolute_difference_as_percent_of_the_mean_size": 7.0, "mean_absolute_difference_in_changes_between_members_as_percent_of_their_mean_size": 4.8}, "RPBE against r²SCAN+rVV10": {"on_each_member's_sign": {"agree": 3, "disagree": 0}, "on_each_pair's_order": {"agree": 1, "disagree": 1, "too_close_to_tell": 1}, "mean_difference": -0.157, "mean_absolute_difference_as_percent_of_the_mean_size": 25.1, "mean_absolute_difference_in_changes_between_members_as_percent_of_their_mean_size": 114.3}}}, {"quantity": "the saddle's energy from the gas, in eV", "methods_and_checks": ["Plane-wave PAW DFT on slabs in the DFT code, with no zero-point terms. A learned potential proposed the structures, r²SCAN+rVV10 converged them, and any other method is a single point on those. This sort of step missed our check against measurements. Against 3 measured activation energies of hydrides' and HCl's sticking on Si(001) and Ge(001), with zero-point terms added and the lowest of our mechanisms for each, r²SCAN+rVV10 was off by 0.33 eV on average (98% of their mean size), and too low in each. On the same structures the error was 0.26 eV (77%) in HSE06-D3(BJ), 0.21 eV (62%) in rev-vdW-DF2, 0.19 eV (57%) in RPBE. An apparent activation energy of sticking is only a rough measure of the saddle's energy from the gas. RPBE has no dispersion term, so can put a state that dispersion binds, as it does a large adsorbed molecule, far too high. The methods' agreement is therefore also counted without it."], "members": [{"member": "(000-1)-2×2 with metal adatoms, at an adatom and the nearest rest atom (bare In and bare N)", "note": "Its own record lists a doubt. Its saddle is very loose, or another motion's.", "r²SCAN+rVV10": -3.68, "HSE06-D3(BJ)": -4.19, "rev-vdW-DF2": -3.12, "RPBE": -2.41}, {"member": "(0001)-2×2 with metal adatoms, at an adatom and the nearest rest atom (bare In and bare In)", "note": "Its own record lists a doubt. One of its states has partly filled levels, and so no true spin state. The program warned of one of its states in HSE06-D3(BJ).", "r²SCAN+rVV10": -2.04, "HSE06-D3(BJ)": -2.37, "rev-vdW-DF2": -1.7, "RPBE": -0.82}, {"member": "(10-10), at two bonded surface atoms (bare In and bare N)", "note": "Its own record lists a doubt. Its saddle is very loose, or another motion's.", "r²SCAN+rVV10": -3.29, "HSE06-D3(BJ)": -3.46, "rev-vdW-DF2": -2.87, "RPBE": -1.93}, {"member": "(11-20), at two bonded surface atoms (bare In and bare N)", "note": "Its own record says why its value may be off, so it's left out here."}], "agreement": {"margin": 0.03, "all methods but RPBE": {"on_each_member's_sign": {"agree": 3, "disagree": 0}, "on_each_pair's_order": {"agree": 3, "disagree": 0}}, "all methods": {"on_each_member's_sign": {"agree": 3, "disagree": 0}, "on_each_pair's_order": {"agree": 3, "disagree": 0}}, "HSE06-D3(BJ) against r²SCAN+rVV10": {"on_each_member's_sign": {"agree": 3, "disagree": 0}, "on_each_pair's_order": {"agree": 3, "disagree": 0}, "mean_difference": -0.337, "mean_absolute_difference_as_percent_of_the_mean_size": 11.2, "mean_absolute_difference_in_changes_between_members_as_percent_of_their_mean_size": 20.7}, "rev-vdW-DF2 against r²SCAN+rVV10": {"on_each_member's_sign": {"agree": 3, "disagree": 0}, "on_each_pair's_order": {"agree": 3, "disagree": 0}, "mean_difference": 0.44, "mean_absolute_difference_as_percent_of_the_mean_size": 14.7, "mean_absolute_difference_in_changes_between_members_as_percent_of_their_mean_size": 13.4}, "RPBE against r²SCAN+rVV10": {"on_each_member's_sign": {"agree": 3, "disagree": 0}, "on_each_pair's_order": {"agree": 3, "disagree": 0}, "mean_difference": 1.28, "mean_absolute_difference_as_percent_of_the_mean_size": 42.7, "mean_absolute_difference_in_changes_between_members_as_percent_of_their_mean_size": 8.5}}}, {"quantity": "the adsorption energy, in eV", "methods_and_checks": ["Plane-wave PAW DFT on slabs in the DFT code, with no zero-point terms. A learned potential proposed the structures, r²SCAN+rVV10 converged them, and any other method is a single point on those. This sort of step missed our check against measurements. Against 3 measured activation energies of hydrides' and HCl's sticking on Si(001) and Ge(001), with zero-point terms added and the lowest of our mechanisms for each, r²SCAN+rVV10 was off by 0.33 eV on average (98% of their mean size), and too low in each. On the same structures the error was 0.26 eV (77%) in HSE06-D3(BJ), 0.21 eV (62%) in rev-vdW-DF2, 0.19 eV (57%) in RPBE. An apparent activation energy of sticking is only a rough measure of the saddle's energy from the gas. RPBE has no dispersion term, so can put a state that dispersion binds, as it does a large adsorbed molecule, far too high. The methods' agreement is therefore also counted without it."], "members": [{"member": "(000-1)-2×2 with metal adatoms, at an adatom and the nearest rest atom (bare In and bare N)", "note": "Its own record lists a doubt.", "r²SCAN+rVV10": -4.42, "HSE06-D3(BJ)": -4.84, "rev-vdW-DF2": -3.82, "RPBE": -2.83}, {"member": "(0001)-2×2 with metal adatoms, at an adatom and the nearest rest atom (bare In and bare In)", "note": "Its own record lists a doubt. One of its states has partly filled levels, and so no true spin state. In its adsorbed state the surface is already a radical, so the gas has begun to react. The program warned of one of its states in HSE06-D3(BJ).", "r²SCAN+rVV10": -2.63, "HSE06-D3(BJ)": -2.93, "rev-vdW-DF2": -2.25, "RPBE": -1.33}, {"member": "(10-10), at two bonded surface atoms (bare In and bare N)", "note": "Its own record lists a doubt.", "r²SCAN+rVV10": -3.82, "HSE06-D3(BJ)": -4.07, "rev-vdW-DF2": -3.36, "RPBE": -2.39}, {"member": "(11-20), at two bonded surface atoms (bare In and bare N)", "note": "Its own record lists a doubt. In its lowest product a bond of the surface's own has opened. In its lowest product a fragment is also bonded to a further atom of the surface, and other members may have missed such a form. Its reaction energy is for the product in which AlCl₂ goes to the N atom and Cl to the In atom, and its other values are for a path on which AlCl₂ goes to the In atom and Cl to the N atom.", "r²SCAN+rVV10": -3.91, "HSE06-D3(BJ)": -4.12, "rev-vdW-DF2": -3.4, "RPBE": -2.35}], "agreement": {"margin": 0.03, "all methods but RPBE": {"on_each_member's_sign": {"agree": 4, "disagree": 0}, "on_each_pair's_order": {"agree": 6, "disagree": 0}}, "all methods": {"on_each_member's_sign": {"agree": 4, "disagree": 0}, "on_each_pair's_order": {"agree": 5, "disagree": 1}}, "HSE06-D3(BJ) against r²SCAN+rVV10": {"on_each_member's_sign": {"agree": 4, "disagree": 0}, "on_each_pair's_order": {"agree": 6, "disagree": 0}, "mean_difference": -0.295, "mean_absolute_difference_as_percent_of_the_mean_size": 8.0, "mean_absolute_difference_in_changes_between_members_as_percent_of_their_mean_size": 12.5}, "rev-vdW-DF2 against r²SCAN+rVV10": {"on_each_member's_sign": {"agree": 4, "disagree": 0}, "on_each_pair's_order": {"agree": 6, "disagree": 0}, "mean_difference": 0.488, "mean_absolute_difference_as_percent_of_the_mean_size": 13.2, "mean_absolute_difference_in_changes_between_members_as_percent_of_their_mean_size": 13.0}, "RPBE against r²SCAN+rVV10": {"on_each_member's_sign": {"agree": 4, "disagree": 0}, "on_each_pair's_order": {"agree": 5, "disagree": 1}, "mean_difference": 1.47, "mean_absolute_difference_as_percent_of_the_mean_size": 39.8, "mean_absolute_difference_in_changes_between_members_as_percent_of_their_mean_size": 18.3}}}, {"quantity": "the reaction energy, in eV", "methods_and_checks": ["Plane-wave PAW DFT on slabs in the DFT code, with no zero-point terms. A learned potential proposed the structures, r²SCAN+rVV10 converged them, and any other method is a single point on those. This sort of step missed our check against measurements. Against 3 measured activation energies of hydrides' and HCl's sticking on Si(001) and Ge(001), with zero-point terms added and the lowest of our mechanisms for each, r²SCAN+rVV10 was off by 0.33 eV on average (98% of their mean size), and too low in each. On the same structures the error was 0.26 eV (77%) in HSE06-D3(BJ), 0.21 eV (62%) in rev-vdW-DF2, 0.19 eV (57%) in RPBE. An apparent activation energy of sticking is only a rough measure of the saddle's energy from the gas. RPBE has no dispersion term, so can put a state that dispersion binds, as it does a large adsorbed molecule, far too high. The methods' agreement is therefore also counted without it."], "members": [{"member": "(000-1)-2×2 with metal adatoms, at an adatom and the nearest rest atom (bare In and bare N)", "note": "Its own record lists a doubt.", "r²SCAN+rVV10": -4.41, "HSE06-D3(BJ)": -5.01, "rev-vdW-DF2": -3.77, "RPBE": -3.08}, {"member": "(0001)-2×2 with metal adatoms, at an adatom and the nearest rest atom (bare In and bare In)", "note": "Its own record lists a doubt. One of its states has partly filled levels, and so no true spin state. The program warned of one of its states in HSE06-D3(BJ).", "r²SCAN+rVV10": -2.13, "HSE06-D3(BJ)": -2.48, "rev-vdW-DF2": -1.77, "RPBE": -0.93}, {"member": "(10-10), at two bonded surface atoms (bare In and bare N)", "note": "Its own record lists a doubt.", "r²SCAN+rVV10": -4.19, "HSE06-D3(BJ)": -4.35, "rev-vdW-DF2": -3.7, "RPBE": -2.71}, {"member": "(11-20), at two bonded surface atoms (bare In and bare N)", "note": "Its own record lists a doubt. In its lowest product a bond of the surface's own has opened. In its lowest product a fragment is also bonded to a further atom of the surface, and other members may have missed such a form. Its reaction energy is for the product in which AlCl₂ goes to the N atom and Cl to the In atom, and its other values are for a path on which AlCl₂ goes to the In atom and Cl to the N atom.", "r²SCAN+rVV10": -2.75, "HSE06-D3(BJ)": -2.95, "rev-vdW-DF2": -2.34, "RPBE": -1.28}], "agreement": {"margin": 0.03, "all methods but RPBE": {"on_each_member's_sign": {"agree": 4, "disagree": 0}, "on_each_pair's_order": {"agree": 6, "disagree": 0}}, "all methods": {"on_each_member's_sign": {"agree": 4, "disagree": 0}, "on_each_pair's_order": {"agree": 6, "disagree": 0}}, "HSE06-D3(BJ) against r²SCAN+rVV10": {"on_each_member's_sign": {"agree": 4, "disagree": 0}, "on_each_pair's_order": {"agree": 6, "disagree": 0}, "mean_difference": -0.327, "mean_absolute_difference_as_percent_of_the_mean_size": 9.7, "mean_absolute_difference_in_changes_between_members_as_percent_of_their_mean_size": 17.8}, "rev-vdW-DF2 against r²SCAN+rVV10": {"on_each_member's_sign": {"agree": 4, "disagree": 0}, "on_each_pair's_order": {"agree": 6, "disagree": 0}, "mean_difference": 0.475, "mean_absolute_difference_as_percent_of_the_mean_size": 14.1, "mean_absolute_difference_in_changes_between_members_as_percent_of_their_mean_size": 11.1}, "RPBE against r²SCAN+rVV10": {"on_each_member's_sign": {"agree": 4, "disagree": 0}, "on_each_pair's_order": {"agree": 6, "disagree": 0}, "mean_difference": 1.37, "mean_absolute_difference_as_percent_of_the_mean_size": 40.7, "mean_absolute_difference_in_changes_between_members_as_percent_of_their_mean_size": 11.8}}}]}